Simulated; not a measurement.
{"material": "amorphous Si₃₆B₃₅Y₂₉ oxide", "nominal_atomic_percent": {"B": 13.06, "O": 62.69, "Si": 13.43, "Y": 10.82}, "how_its_cells_were_made": "The learned potential PET-MAD-S 1.6 cooled 6 melts of about 100 atoms (starting temperature 4000 to 4400 K) at 110 to 120 K/ps, with its pressure corrected to DFT's, to 45% of their starting temperature, and then to 300 K in a few ps. VASP, in r²SCAN+rVV10 without spin, then relaxed each glass's atoms and volume at 0 K. Springs kept the hot anions from pairing. So fast a quench leaves more disorder than a real glass has, and the composition may really crystallise or unmix.", "cell": "Number 6 of 6. One cell's values scatter about the glass's.", "atoms_in_the_cell": {"B": 14, "O": 64, "Si": 14, "Y": 10}, "structure": {"method": "A learned potential's quench, last relaxed in r²SCAN+rVV10 by our DFT code.", "cubic_cell_side_angstrom": 10.901, "positions_angstrom": {"B": [[4.74, 6.86, 1.79], [3.19, 0.64, 5.23], [3.02, 7.62, 3.4], [8.44, 0.9, 0.98], [9.19, 8.19, 10.25], [6.58, 4.41, 1.45], [8.79, 1.14, 4.47], [1.59, 8.91, 8.24], [10.76, 4.19, 7.57], [1.59, 3.76, 5.48], [8.86, 0.68, 8.14], [0.19, 1.85, 5.34], [4.47, 1.76, 9.41], [0.73, 7.9, 10.31]], "O": [[6.47, 7.6, 4.56], [2.02, 5.24, 9.79], [8.19, 8.54, 9.33], [1.46, 10.24, 8.24], [8.73, 7.39, 0.3], [5.65, 2.5, 9.67], [7.43, 4.0, 2.53], [3.12, 8.96, 3.08], [8.17, 2.38, 4.43], [7.87, 1.94, 0.23], [6.02, 9.72, 3.03], [6.03, 7.37, 2.0], [1.18, 4.24, 6.7], [2.37, 4.77, 1.34], [5.73, 5.85, 9.12], [2.05, 7.15, 4.22], [10.69, 4.65, 0.54], [2.87, 10.49, 0.24], [9.56, 3.96, 6.77], [9.93, 0.95, 9.04], [4.52, 0.4, 9.31], [8.34, 8.25, 2.82], [3.91, 4.74, 7.76], [7.06, 8.28, 7.02], [3.02, 1.98, 1.6], [3.85, 7.3, 7.76], [0.6, 1.34, 6.5], [7.21, 5.25, 0.6], [10.2, 1.04, 4.61], [3.36, 2.5, 9.29], [5.09, 8.94, 10.4], [6.79, 3.38, 6.78], [2.11, 10.56, 5.09], [10.55, 5.68, 7.92], [0.01, 6.41, 5.5], [8.31, 6.19, 5.98], [1.73, 8.09, 9.39], [7.51, 0.63, 8.86], [10.68, 6.6, 2.92], [1.47, 0.01, 2.37], [0.0, 8.87, 4.33], [2.84, 3.99, 4.98], [1.06, 1.46, 10.83], [1.39, 8.25, 7.07], [5.76, 6.0, 6.42], [5.49, 3.37, 4.2], [10.47, 8.64, 10.1], [9.03, 10.26, 7.44], [9.65, 7.95, 7.16], [3.72, 0.64, 3.91], [3.91, 6.72, 2.89], [6.42, 1.52, 2.72], [7.74, 10.65, 1.31], [0.16, 3.38, 8.67], [4.48, 6.46, 0.56], [5.29, 4.0, 1.38], [8.27, 10.87, 4.12], [0.72, 2.95, 4.74], [8.72, 1.56, 7.0], [8.16, 3.19, 8.98], [3.53, 1.38, 6.26], [5.21, 0.25, 0.91], [0.84, 6.99, 0.41], [9.68, 1.04, 1.44]], "Si": [[4.86, 6.09, 7.78], [6.78, 8.3, 3.15], [7.21, 2.0, 9.61], [6.91, 7.02, 5.98], [8.4, 8.83, 7.74], [1.27, 5.37, 0.33], [6.86, 2.82, 3.56], [0.42, 7.28, 4.19], [2.56, 10.41, 3.48], [4.42, 10.34, 10.63], [6.28, 0.08, 2.06], [8.27, 3.08, 7.27], [2.1, 0.84, 0.98], [9.78, 6.39, 6.64]], "Y": [[1.99, 6.17, 7.75], [10.09, 2.62, 10.49], [6.42, 7.29, 10.56], [9.68, 10.01, 2.79], [0.18, 10.0, 6.31], [3.55, 3.62, 2.79], [1.42, 1.49, 8.54], [4.1, 4.53, 10.3], [4.72, 3.31, 6.26], [9.16, 5.83, 1.72]]}}, "density": {"method": "The volume that VASP's r²SCAN+rVV10 gave after the learned potential's quench.", "known_error": "It was 4% from the measured density (root mean square) in 45 oxide glasses and dense films.", "g_per_cm3": 3.15}, "thermal_conductivity": {"method": "Calculated by the harmonic theory of Allen and Feldman, in r²SCAN+rVV10 without spin, by our plane-wave PAW DFT code. That relaxed the cell's atoms again at its volume, to 0.003 eV/Å, and found its force constants by perturbation theory, at 500 eV and Γ. They were interpolated to 4×4×4 wavevectors, with the long-ranged forces of the Born charges. A mode's diffusivity sums its couplings to the others by the heat flux, and we gave that sum's delta function a Gaussian's standard deviation of 1.5 meV, which is four spacings of the lower half of the modes. The modes have Bose–Einstein statistics, and the structure is frozen at every temperature. Anharmonicity, the long free paths of sound waves, any electrons' heat and a film's interfaces are left out.", "known_error": "It usually reads low, and it failed its check on films. For about 55 bulk oxide glasses at room temperature, it gave a median 0.8 of the measured value, and 0.65 to 1.1 for eight in ten. About a quarter of those were measured as diffusivities, which we multiplied by our own heat capacities. For 19 oxide and nitride films the median was 0.8 too, but that range was 0.5 to 1.6, and it predicted the changes between one laboratory's films no better than assuming none. In–Zn and In–Ga–Zn oxides read 0.45 to 0.75, and no oxide of Hf or Zr could be checked. Other temperatures are nearly unchecked, and the cold values can be much lower still, as Si₃N₄'s was at 100 K.", "cautions": ["Some of these results are doubtful; see the notes after them."], "at_300_k_w_per_m_k": 0.667, "along_x_y_and_z_at_300_k_w_per_m_k": [0.701, 0.642, 0.658], "by_temperature_w_per_m_k": {"100 K": 0.39, "150 K": 0.503, "200 K": 0.576, "250 K": 0.628, "300 K": 0.667, "400 K": 0.721, "500 K": 0.755, "600 K": 0.778}, "notes_on_the_results": {"cautions": ["In this cell, some interpolated modes away from Γ are imaginary, and are left out."]}}, "dielectric_response": {"method": "Perturbation theory in r²SCAN+rVV10 by our DFT code, on a shifted 2×2×2 mesh, with the ions' part from the harmonic modes at Γ. One soft mode can dominate that part in a cell.", "known_error": "These weren't themselves checked against measurements. In 356 oxide cells both constants were a median 2% above those of a method in VASP, whose static constant erred by about 25% against measured oxides. That one was 1.6 to 1.8 times too high for five of nine films with much La or Zr, and only 0.4 to 0.6 of the four highest measured constants, those of Nb₂O₅, SrTa₂O₆, LaLuO₃ and a bismuth borate.", "electronic_dielectric_constant": 2.7, "static_dielectric_constant": 10.5, "mean_born_charges_e": {"B": 2.21, "O": -1.77, "Si": 3.27, "Y": 3.63}}, "run_times": ["r²SCAN+rVV10 relaxation, perturbation theory with a field and Allen–Feldman sums in our DFT code (102 atoms): 445 s on 16 vCPUs (AMD EPYC)."]}